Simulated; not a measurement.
{"formula": "Sc2MgIn2", "space_group": "P4/mbm", "property": "plasma frequency and Fermi velocity", "method": {"name": "r²SCAN", "program": "The DFT code and BoltzTraP2 26.3.1", "known_error": "In our tests on 28 metals, its plasma frequencies missed the measured ones by 13% in the median and were mostly too high, most of all in the magnets Fe and FeSn, at 1.7 and 2.6 times the measured."}, "notes": ["BoltzTraP2 interpolated the bands from 588 irreducible k-points. The sums over the Fermi surface are at 300 K, without spin–orbit coupling. The plasma frequency is Drude's, unscreened. All electrons are taken to have one mean free path λ, which isn't calculated. Correlations that make electrons heavier are left out."], "structure": {"cell": {"a": 7.533, "c": 4.138}, "sites": [["Sc", "4g", 0.1686, 0.6686, 0], ["Mg", "2b", 0, 0, 0.5], ["In", "4h", 0.3663, 0.8663, 0.5]], "relaxed_in": "r²SCAN", "starting_structure": "a calculated one from the Alexandria database"}, "values": {"plasma_frequency_eV": 3.25, "rms_fermi_velocity_1e5_m_per_s": 3.84, "resistivity_times_mean_free_path_1e-16_ohm_m2": 18.8, "lowest_plasma_frequency_eV": 2.98, "highest_plasma_frequency_eV": 3.74, "resistivity_times_mean_free_path_along_best_axis_1e-16_ohm_m2": 13.5, "resistivity_times_mean_free_path_along_worst_axis_1e-16_ohm_m2": 23.3}, "ground_state": {"method": "r²SCAN", "program": "dft", "energy_above_hull_meV_per_atom": 67, "magnetic_order": "none"}, "notes_on_the_results": {"notes": ["The plasma frequency is 2.98 eV in the ab plane and 3.74 along c, with a root mean square of 3.25. On their own k-mesh, these sums have 0.64 states per eV and atom at the Fermi level.", "The resistivity times λ is 23.3 × 10⁻¹⁶ Ω m² in the ab plane and 13.5 along c, with a harmonic mean of 18.8."]}, "run_times": {"this_property": ["r²SCAN single point with band energies (10 atoms, 180 k-points, bands at 42 k-points): 15 s on 4 vCPUs (AMD EPYC).", "r²SCAN single point with band energies, 6 runs (10 atoms, 180 k-points): from 6 s (bands at 100 k-points) to 18 s (bands at 320 k-points) on 16 vCPUs, summing to 80 s.", "BoltzTraP2, band interpolation and Boltzmann transport, 4 runs (10 atoms): from 4 s (9 bands, 42 irreducible k-points) to 6 s (10 bands, 588 irreducible k-points) on 4 vCPUs (Intel Xeon), summing to 19 s.", "Together these used 24 vCPU-minutes."]}}